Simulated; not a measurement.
{"formula": "AgPSe3", "space_group": "C2/m", "property": "electric field gradients and quadrupole couplings", "method": {"name": "r²SCAN+rVV10", "program": "dft", "known_error": "In our tests on 74 crystals, 83 quadrupole couplings of various elements lay typically 10% from the measured ones, and within 25% four times in five, though small ones can be far off."}, "notes": ["The gradients are for atoms at rest. Vzz is the tensor's principal value of largest size. A site's number counts its element's sites in the structure's order.", "The remaining notes are on the crystal's structure and ground state.", "r²SCAN+rVV10 puts Cu's and Ag's filled d levels too high, so such a compound's gap is typically 0.6 to 1.1 eV too narrow, and can close."], "values": {"sites": {"Ag": {"Vzz_1e21_V_per_m2": 9.47, "asymmetry": 0.14, "Vzz_axis": "at 74° to its shortest bond (to Se)"}, "P": {"Vzz_1e21_V_per_m2": -2.28, "asymmetry": 0.72}, "Se1": {"Vzz_1e21_V_per_m2": -49.2, "asymmetry": 0.49}, "Se2": {"Vzz_1e21_V_per_m2": 43.8, "asymmetry": 0.32}, "Se3": {"Vzz_1e21_V_per_m2": 45.2, "asymmetry": 0.11}}}, "structure": {"cell": {"a": 12.088, "b": 7.108, "c": 6.92, "beta": 127.87}, "sites": [["Ag", "4g", 0, 0.2142, 0], ["P", "4i", 0.1586, 0, 0.7263], ["Se", "4h", 0, 0.2378, 0.5], ["Se", "4i", 0.2187, 0, 0.0979], ["Se", "4i", 0.3235, 0, 0.6895]], "relaxed_in": "r²SCAN+rVV10", "starting_structure": "a calculated one, made by putting other elements into a structure from the Materials Project or the Crystallography Open Database and relaxing it with the learned potential PET-OMat"}, "ground_state": {"method": "r²SCAN+rVV10", "program": "dft", "energy_above_hull_meV_per_atom": 15, "magnetic_order": "none"}, "notes_on_the_results": {"notes": ["By Löwdin's projections, Ag's d orbitals hold 9.91 electrons, and dxy + dx²−y² − (dxz + dyz)/2 − dz² is −0.01, with z along the axis of Vzz. These counts move charge from anions to cations, so they compare only between sites with like neighbours, and to about 0.03 electron. A positive imbalance makes Vzz more positive, but uneven p orbitals, which aren't counted, often outweigh it."]}, "run_times": {"this_property": ["r²SCAN+rVV10 single point with electric field gradients (10 atoms, 189 k-points): 9 s on 16 vCPUs (AMD EPYC).", "r²SCAN+rVV10 single point (10 atoms, 189 k-points): 12 s on 16 vCPUs (AMD EPYC).", "Together these used 5.6 vCPU-minutes."]}}